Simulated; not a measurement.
{"material": "amorphous SiO₂/largely crystalline HfO₂ with an oxide layer of 75% Ge and 25% Sc", "family": "dipole layers between amorphous silica and largely crystalline hafnia", "design": {"dopant": "Ge", "codopant": "Sc", "share": 25}, "added_cations_1e14_per_cm2": {"Ge": 5.44, "Sc": 1.81}, "method": "Learned potentials made this structure. NEP89 quenched the two films, and PET-MAD relaxed them, and then, with every mass set to 25 u, melted the middle of the stack at 5000 K, held it at 3200 K for 4.5 ps, cooled it to 1400 K in 9 ps and then to 100 K, and relaxed it. r²SCAN at 500 eV (PAW, Γ point, dipole correction) then relaxed it for up to 12 steps, towards 0.12 eV/Å. Atoms tagged 0 stayed where the potentials put them, and those tagged 2 moved as one body. The undoped stacks' and crystalline oxides' values were calculated beforehand in the DFT code, with the same PAW files. A threshold shift is the vacuum step of a blank, which is the same stack with a layer of HfO₂, less this stack's.", "check_against_measurements": "This method missed its check: for six elements, differences between mean shifts were 0.32 V off, where 0.25 was allowed and predicting no change gives 0.44. That supports a large change's direction, and not its size. The other quantities are unchecked. No measured shift was compared for Ge. Measured with Sc alone, in other stacks: −0.05 V for a whole film of its oxide, with fixed charge taken out (Adachi et al., ECS Transactions 11(4), 157, 2007).", "limits": "There is no silicon channel, gate metal or fixed charge, and the layer was put at the interface by hand. The potentials have no explicit long-range electrostatics. PET-MAD's energies favour large dipoles more than r²SCAN's do, so it probably exaggerates differences between layers. The slab's free faces can set its gap. The melt's height is fixed by an assumed volume for each oxide, which the added thickness mostly repeats.", "note": "This is one small glass. Its step scatters from glass to glass by 0.6 to 1.2 V, depending on the layer, so only the mean of many is a prediction. A state's shares are as the DFT code divides it among the atoms, and another division would give other shares.", "zero_of_the_shifts": "The blank only adds HfO₂ to HfO₂, which should shift nothing, yet its vacuum step lies 0.26 ± 0.05 V from that of the stack with no layer, for an unknown cause. So the zero of these shifts is unsure by about that much, and those from the blank were mostly more negative than the measured ones. This layer's mean shift is negative from the blank and positive from the stack with no layer, so the calculation doesn't show which way it moves a threshold.", "threshold_shift_of_all_cells_V": {"mean": -0.176, "standard_error": 0.079, "cells": 125, "mean_from_the_stack_with_no_layer": 0.093}, "r2SCAN": {"vacuum_step_hafnia_less_silica_eV": -0.224, "slab_gap_eV": 1.949, "highest_filled_state_shares": {"Si": 0.0, "O": 0.95, "Hf": 0.05, "Ge": 0.0, "Sc": 0.0}, "lowest_empty_state_shares": {"Si": 0.06, "O": 0.55, "Hf": 0.01, "Ge": 0.38, "Sc": 0.0}, "threshold_shift_V": -1.284, "largest_force_left_eV_per_angstrom": 1.012, "dopants": {"Ge": {"effective_coordination_number": 4.12, "oxygen_bond_angstrom": 1.783, "share_of_its_oxygens_on_Si": 0.26, "share_of_its_oxygens_on_Hf": 0.7}, "Sc": {"effective_coordination_number": 5.02, "oxygen_bond_angstrom": 2.076, "share_of_its_oxygens_on_Si": 0.22, "share_of_its_oxygens_on_Hf": 0.78}}, "Si_O_Si_bridges": 43, "oxygens_on_one_Si": 10, "O_O_bonds": 0}, "structure_from_the_learned_potentials": {"cell_angstrom": [10.5, 10.5, 29.0], "elements": "Si O O O O O O Si O Si O O Si O Si Si O O O O O O O Si O Si Si Si O Si O O Si O Si O O O Si Si O O O O O O Si Si O O O O O O Si Si O O O O O Si Si O O O O Si O Si O Si O Hf Hf O Hf Hf Hf O O Hf Hf O O Hf Hf O Hf O O O O O O O Hf O Hf Hf O O O Hf O O O O O O Hf O O Hf O O O Hf O O O Hf O O O Hf O Hf O O O O O O O Hf Hf O Hf Hf O O O O O O O O O O Ge O Ge Ge O O O O Sc O O Ge Ge O O Ge Sc", "tags": "00010101010100010110011010101001110000010110100111100011001011001011111012222121222122121121212221111221221122111111122222211221112121211221211111111111111111111111111", "positions_angstrom": [[4.192, 7.309, 6.247], [10.113, 2.678, 6.923], [5.676, 0.878, 5.125], [4.35, 4.616, 12.075], [7.445, 2.252, 6.631], [3.95, 7.318, 11.938], [2.158, 2.069, 6.402], [5.191, 8.41, 11.796], [2.629, 6.923, 6.02], [0.054, 0.793, 11.769], [1.363, 6.406, 8.348], [2.361, 5.591, 10.683], [7.486, 5.762, 8.582], [6.693, 7.176, 8.469], [5.198, 10.013, 5.944], [8.201, 0.35, 9.771], [8.448, 8.192, 6.381], [7.726, 5.504, 10.139], [9.177, 7.528, 11.535], [10.499, 6.681, 5.98], [5.989, 3.708, 5.258], [3.168, 2.732, 10.761], [1.029, 7.845, 10.538], [3.377, 1.341, 7.198], [0.64, 4.856, 14.022], [1.363, 6.176, 6.72], [7.058, 0.304, 14.843], [5.959, 2.256, 6.008], [5.013, 9.992, 12.21], [1.162, 3.162, 7.084], [6.44, 9.789, 6.966], [8.593, 4.965, 12.396], [1.137, 6.337, 9.942], [9.162, 0.439, 11.037], [8.837, 1.728, 7.228], [5.156, 6.067, 5.888], [8.263, 9.516, 8.784], [6.666, 4.734, 7.628], [5.213, 7.354, 9.085], [8.141, 5.033, 13.976], [4.788, 8.552, 5.341], [5.501, 2.185, 11.814], [4.779, 5.978, 9.83], [4.737, 2.256, 7.108], [6.763, 0.44, 10.492], [1.644, 3.34, 8.639], [6.424, 5.077, 6.034], [6.112, 0.689, 11.967], [3.53, 2.443, 13.431], [0.715, 7.397, 13.158], [7.106, 0.746, 13.254], [8.926, 6.031, 7.898], [8.643, 1.626, 8.836], [3.774, 10.405, 6.614], [4.141, 3.004, 12.021], [8.925, 5.948, 11.15], [4.245, 7.67, 7.845], [7.83, 5.786, 5.533], [5.289, 8.532, 10.16], [1.404, 4.589, 6.397], [10.49, 5.842, 16.246], [0.168, 8.2, 11.884], [8.938, 6.659, 6.388], [8.978, 0.225, 6.616], [7.539, 9.27, 14.941], [2.813, 1.052, 8.695], [10.315, 5.498, 10.41], [2.121, 2.138, 9.697], [0.988, 1.377, 10.548], [3.867, 5.883, 11.182], [6.494, 7.803, 12.517], [8.029, 9.513, 7.174], [2.253, 9.508, 14.975], [9.563, 1.455, 23.448], [4.315, 9.288, 22.347], [0.816, 7.849, 23.871], [6.064, 1.453, 23.448], [4.521, 0.104, 17.033], [9.563, 6.704, 23.447], [4.376, 9.587, 20.231], [2.565, 8.172, 22.054], [7.813, 9.291, 22.35], [2.564, 6.701, 23.444], [2.535, 3.715, 18.22], [0.811, 5.408, 23.814], [0.814, 4.038, 22.345], [10.265, 7.335, 17.702], [7.809, 5.411, 23.82], [2.522, 9.137, 19.432], [7.867, 1.192, 19.092], [7.815, 2.603, 23.874], [5.908, 9.338, 18.092], [6.064, 2.924, 22.059], [1.369, 6.078, 18.258], [7.815, 7.852, 23.875], [4.313, 7.849, 23.873], [7.813, 4.041, 22.348], [8.986, 3.251, 17.575], [9.499, 10.465, 19.562], [1.67, 1.916, 17.732], [0.247, 1.537, 19.048], [2.564, 2.921, 22.053], [4.312, 2.6, 23.873], [5.092, 7.456, 18.145], [7.809, 0.162, 23.823], [9.552, 0.202, 21.863], [5.498, 0.344, 15.326], [2.145, 6.728, 15.323], [0.816, 2.6, 23.872], [2.56, 0.197, 21.862], [2.605, 5.252, 19.624], [6.575, 5.362, 14.355], [3.36, 7.261, 19.443], [1.958, 4.999, 16.566], [0.022, 1.879, 12.991], [10.289, 8.25, 15.675], [9.41, 9.1, 18.173], [0.815, 9.288, 22.346], [9.563, 8.176, 22.059], [6.059, 0.201, 21.863], [0.811, 0.159, 23.816], [4.314, 4.039, 22.346], [2.561, 5.447, 21.861], [3.993, 5.804, 17.395], [7.947, 1.246, 15.847], [6.064, 6.701, 23.447], [6.058, 5.45, 21.861], [6.231, 0.02, 19.711], [0.749, 9.346, 20.246], [9.208, 6.023, 18.757], [4.314, 0.158, 23.818], [7.649, 4.062, 20.202], [6.065, 8.174, 22.059], [0.453, 0.709, 16.341], [9.552, 5.451, 21.862], [5.454, 4.961, 16.249], [9.474, 4.227, 19.28], [9.564, 2.925, 22.059], [2.564, 1.452, 23.446], [6.71, 7.553, 14.521], [4.314, 5.407, 23.817], [6.282, 6.563, 19.406], [5.722, 2.961, 15.69], [0.818, 4.305, 20.21], [8.757, 6.522, 14.397], [3.607, 4.333, 15.394], [2.838, 0.309, 18.308], [6.244, 4.203, 17.977], [8.639, 3.726, 14.696], [1.416, 8.699, 17.645], [4.083, 2.642, 15.09], [5.455, 1.356, 18.288], [6.125, 4.884, 19.708], [0.729, 3.75, 12.643], [6.231, 6.858, 16.481], [4.472, 4.373, 20.17], [0.427, 9.766, 12.229], [3.268, 1.586, 16.193], [7.117, 2.312, 17.511], [0.974, 3.235, 16.294], [3.882, 8.624, 16.85], [0.902, 9.557, 16.128], [0.16, 6.62, 14.639], [4.706, 7.855, 14.411], [7.805, 9.444, 20.304], [3.246, 8.08, 15.267], [9.674, 2.472, 15.737]]}, "structure_after_r2SCAN": {"cell_angstrom": [10.5, 10.5, 29.0], "elements": "Si O O O O O O Si O Si O O Si O Si Si O O O O O O O Si O Si Si Si O Si O O Si O Si O O O Si Si O O O O O O Si Si O O O O O O Si Si O O O O O Si Si O O O O Si O Si O Si O Hf Hf O Hf Hf Hf O O Hf Hf O O Hf Hf O Hf O O O O O O O Hf O Hf Hf O O O Hf O O O O O O Hf O O Hf O O O Hf O O O Hf O O O Hf O Hf O O O O O O O Hf Hf O Hf Hf O O O O O O O O O O Ge O Ge Ge O O O O Sc O O Ge Ge O O Ge Sc", "tags": "00010101010100010110011010101001110000010110100111100011001011001011111012222121222122121121212221111221221122111111122222211221112121211221211111111111111111111111111", "positions_angstrom": [[4.192, 7.309, 6.247], [10.113, 2.678, 6.923], [5.676, 0.878, 5.125], [4.34, 4.568, 12.074], [7.445, 2.252, 6.631], [3.906, 7.283, 11.924], [2.158, 2.069, 6.402], [5.152, 8.366, 11.793], [2.629, 6.923, 6.02], [0.009, 0.745, 11.572], [1.363, 6.406, 8.348], [2.4, 5.535, 10.638], [7.486, 5.762, 8.582], [6.693, 7.176, 8.469], [5.198, 10.013, 5.944], [8.128, 0.352, 9.74], [8.448, 8.192, 6.381], [7.771, 5.459, 10.143], [9.2, 7.436, 11.508], [10.499, 6.681, 5.98], [5.989, 3.708, 5.258], [2.986, 2.733, 10.84], [1.032, 7.792, 10.514], [3.377, 1.341, 7.198], [0.894, 4.772, 13.761], [1.363, 6.176, 6.72], [6.881, 0.27, 14.813], [5.959, 2.256, 6.008], [4.974, 9.942, 12.214], [1.162, 3.162, 7.084], [6.44, 9.789, 6.966], [8.808, 4.768, 12.351], [1.185, 6.284, 9.929], [9.066, 0.424, 11.026], [8.837, 1.728, 7.228], [5.156, 6.067, 5.888], [8.263, 9.516, 8.784], [6.666, 4.734, 7.628], [5.213, 7.354, 9.085], [8.135, 5.001, 13.984], [4.788, 8.552, 5.341], [5.38, 2.145, 11.695], [4.825, 5.965, 9.845], [4.737, 2.256, 7.108], [6.697, 0.427, 10.462], [1.644, 3.34, 8.639], [6.424, 5.077, 6.034], [6.019, 0.674, 11.931], [3.507, 2.347, 13.428], [0.725, 7.414, 13.128], [6.988, 0.803, 13.242], [8.926, 6.031, 7.898], [8.643, 1.626, 8.836], [3.774, 10.405, 6.614], [4.045, 2.968, 12.036], [9.021, 5.878, 11.075], [4.245, 7.67, 7.845], [7.83, 5.786, 5.533], [5.273, 8.522, 10.165], [1.404, 4.589, 6.397], [10.348, 5.754, 16.084], [0.179, 8.176, 11.84], [8.938, 6.659, 6.388], [8.978, 0.225, 6.616], [7.389, 9.232, 14.829], [2.813, 1.052, 8.695], [10.391, 5.388, 10.386], [2.101, 2.134, 9.669], [0.904, 1.321, 10.372], [3.882, 5.842, 11.179], [6.42, 7.702, 12.525], [8.029, 9.513, 7.174], [2.137, 9.438, 15.008], [9.447, 1.058, 23.315], [4.199, 8.892, 22.214], [0.7, 7.453, 23.739], [5.948, 1.056, 23.316], [4.391, -0.006, 17.02], [9.447, 6.308, 23.314], [4.356, 9.152, 19.991], [2.449, 7.775, 21.922], [7.697, 8.894, 22.218], [2.448, 6.304, 23.311], [2.471, 3.59, 18.102], [0.694, 5.012, 23.681], [0.698, 3.641, 22.213], [10.106, 7.176, 17.658], [7.693, 5.014, 23.688], [2.385, 8.934, 19.34], [7.76, 0.985, 19.057], [7.699, 2.207, 23.742], [5.875, 9.225, 17.905], [5.948, 2.527, 21.926], [1.148, 5.855, 18.2], [7.699, 7.456, 23.742], [4.197, 7.453, 23.74], [7.696, 3.644, 22.216], [8.786, 3.213, 17.61], [9.393, 10.242, 19.497], [1.594, 1.809, 17.737], [0.096, 1.352, 18.933], [2.448, 2.524, 21.921], [4.196, 2.204, 23.74], [4.957, 7.398, 18.224], [7.693, -0.235, 23.69], [9.436, -0.195, 21.731], [5.325, 0.283, 15.277], [2.015, 6.666, 15.294], [0.7, 2.203, 23.739], [2.443, -0.2, 21.729], [2.499, 5.056, 19.564], [6.61, 5.185, 14.358], [3.146, 7.028, 19.384], [1.826, 4.878, 16.5], [-0.047, 1.934, 12.738], [10.13, 8.252, 15.561], [9.317, 8.996, 17.986], [0.698, 8.891, 22.214], [9.446, 7.779, 21.926], [5.943, -0.196, 21.73], [0.694, -0.238, 23.683], [4.198, 3.642, 22.213], [2.444, 5.05, 21.729], [3.854, 5.755, 17.353], [7.754, 1.206, 15.848], [5.948, 6.305, 23.315], [5.942, 5.053, 21.728], [6.169, -0.229, 19.624], [0.585, 9.005, 20.11], [9.001, 5.976, 18.751], [4.198, -0.238, 23.686], [7.504, 3.804, 20.09], [5.949, 7.778, 21.927], [0.328, 0.62, 16.31], [9.435, 5.054, 21.729], [5.311, 4.866, 16.319], [9.364, 4.211, 19.344], [9.447, 2.529, 21.926], [2.448, 1.055, 23.313], [6.565, 7.492, 14.564], [4.197, 5.011, 23.684], [6.121, 6.392, 19.389], [5.624, 2.895, 15.688], [0.731, 4.016, 20.09], [8.758, 6.475, 14.244], [3.494, 4.231, 15.384], [2.684, 0.155, 18.269], [6.061, 4.082, 17.996], [8.95, 3.618, 14.422], [1.291, 8.494, 17.566], [3.999, 2.546, 15.092], [5.294, 1.2, 18.317], [5.974, 4.724, 19.763], [-0.214, 3.629, 13.149], [6.128, 6.744, 16.466], [4.32, 4.117, 20.072], [0.413, 9.774, 12.124], [3.147, 1.497, 16.179], [6.915, 2.219, 17.647], [0.791, 3.135, 16.281], [3.728, 8.514, 16.899], [0.775, 9.466, 16.158], [0.142, 6.751, 14.635], [4.599, 7.793, 14.444], [7.71, 9.142, 20.153], [3.13, 8.012, 15.3], [9.507, 2.252, 16.051]]}, "run_times": ["melt and quench of 2 cells with the learned potential PET-MAD, 64 runs (167 atoms): 2,068 to 11,118 s each on 4 vCPUs (AMD EPYC, Intel Xeon).", "r²SCAN relaxation, 128 runs (167 atoms): 99 to 1,210 s each on 16 vCPUs (AMD EPYC, Intel Xeon).", "HSE06 single point, 4 runs (167 atoms): 429 to 736 s each on 16 vCPUs (AMD EPYC)."]}